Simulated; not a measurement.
{"formula": "NaSc3Cl8", "space_group": "R-3m", "property": "relaxed structure and formation energy", "method": {"name": "r²SCAN+rVV10", "program": "dft", "known_error": "On layered crystals in our tests, it missed measured formation enthalpies by 0.08 eV per atom and volumes by 1.9% on average. Its competing phases and elements may have used any of our builds. Put on one zero, their energies agreed within 0.13 meV per atom in nine of ten, but about one magnetic run in fifty ended in another state."}, "notes": ["A learned potential took the relaxation's first steps, and DFT finished it. No distortion of lower symmetry was looked for, except any that an order of spins or orbitals brings, so the crystal may be unstable against one.", "The hull is built from a list of measured and predicted phases of these elements, in the same method. Most of those were relaxed by a learned potential and then loosely by DFT, which in a few left the potential's cell as it was.", "In our tests the cohesive energies of 22 transition metals missed by 0.4 eV per atom on average, and a compound carries its elements' errors in proportion.", "The states at the Fermi level are averaged over about 0.1 eV.", "A label such as Cl1 counts that element's sites, in the structure's order.", "The formation energy is relative to bcc Na, hcp Sc (ferromagnetic in r²SCAN+rVV10, unlike the real metal; the moments lower that metal by about 40 meV per Sc atom) and Cl₂ molecules.", "Our list of phases has no other structure of this formula, so none was compared.", "Without a U, r²SCAN+rVV10 can turn an insulating oxide or halide with moments into a metal.", "r²SCAN+rVV10 can give a metal moments that are too large, or that the real one lacks, and can choose the wrong order."], "caution": "Some of these results are doubtful; see the notes after them.", "structure": {"cell": {"a": 7.428, "c": 17.766}, "sites": [["Na", "3a", 0, 0, 0], ["Sc", "9e", 0.5, 0, 0], ["Cl", "6c", 0, 0, 0.2504], ["Cl", "18h", 0.1591, 0.8409, 0.5856]], "relaxed_in": "r²SCAN+rVV10", "before_relaxation": {"source": "a calculated one from the Alexandria database", "space_group": "C2/m", "cell": {"a": 13.058, "b": 7.529, "c": 7.994, "beta": 123.92}, "sites": [["Na", "2a", 0, 0, 0], ["Sc", "2b", 0, 0.5, 0], ["Sc", "4e", 0.25, 0.25, 0], ["Cl", "4i", 0.2502, 0, 0.2181], ["Cl", "4i", 0.2575, 0, 0.7772], ["Cl", "8j", 0.0135, 0.2636, 0.7821]]}}, "values": {"formation_energy_eV_per_atom": -2.321, "energy_above_hull_meV_per_atom": 20, "cohesive_energy_eV_per_atom": 4.34, "band_gap_eV": 0.0, "states_at_fermi_level_per_eV_per_atom": 0.25, "unenhanced_sommerfeld_coefficient_mJ_per_K2_per_mol_of_atoms": 0.59, "density_g_per_cm3": 2.59, "volume_Å3_per_atom": 23.58, "magnetic_order": "antiferromagnetic", "kind_of_order_is_decided_in_this_method": false, "net_moment_μB_per_formula_unit": 0.0, "dimensions_of_bonding": 2, "is_polar": false, "nearest_neighbours_Å": {"Sc–Cl": 2.54, "Na–Cl": 2.66}, "neighbours": {"Na": "6 Cl at 2.66 Å [NaCl₆ octahedron, angles 86 to 94°]", "Sc": "6 Cl (4 at 2.54 and 2 at 2.60 Å) [ScCl₆ octahedron]", "Cl1": "3 Sc at 2.60 Å", "Cl2": "2 Sc at 2.54 Å and 1 Na at 2.66 Å"}, "shortest_distances_of_other_pairs_Å": {"Na–Sc": 3.71, "Sc–Sc": 3.71}, "lowest_mixture_of_other_formulas": [{"formula": "ScCl2", "space_group": "R3m", "share_of_atoms": 0.5, "formation_energy_eV_per_atom": -2.289, "structure_is_from": "Alexandria"}, {"formula": "Na3ScCl6", "space_group": "P2_1/c", "share_of_atoms": 0.278, "formation_energy_eV_per_atom": -2.299, "structure_is_from": "the Materials Project"}, {"formula": "ScCl3", "space_group": "R-3", "share_of_atoms": 0.222, "formation_energy_eV_per_atom": -2.51, "structure_is_from": "the Materials Project"}], "energy_above_that_mixture_meV_per_atom": 20}, "notes_on_the_results": {"notes": ["The crystal's relaxation began in space group C2/m with 12 atoms in the primitive cell, and ended within 0.03 Å of the higher symmetry of space group R-3m.", "Through its 6 Cl, Na shares edges with 6 Sc. Through its 6 Cl, Sc shares edges with 2 Na and 4 Sc.", "The strongest bonds, judged by their lengths, form layers, and the shortest contact between those is Cl–Cl at 3.67 Å.", "The magnetic order is undecided, since the lowest states are too close to rank with confidence."]}, "run_times": {"relaxation_and_ground_state": ["The learned potential PET-MAD, first guess at the structure, which DFT may not use (12 atoms): 10 s on 4 vCPUs (Intel Xeon).", "r²SCAN+rVV10 single point, 2 runs (12 atoms): 12 s (4×4×4 k-mesh, light settings) and 14 s (3×3×3 k-mesh, spin-polarised) on 4 vCPUs (Intel Xeon).", "r²SCAN+rVV10 single point, 15 runs (spin-polarised, light settings): from 4 s (12 atoms, 60 k-points) to 28 s (24 atoms, 36 k-points) on 16 vCPUs, summing to 2.9 min.", "r²SCAN+rVV10 relaxation, 6 runs: from 19 s (12 atoms, 7×7×7 k-mesh, spin-polarised, 2 steps) to 63 s (24 atoms, 192 k-points, spin-polarised, 2 steps) on 16 vCPUs (Intel Xeon), summing to 3.6 min.", "r²SCAN+rVV10 single point with band energies (24 atoms, 192 k-points, bands at 149 k-points, spin-polarised): 3.4 min on 16 vCPUs (Intel Xeon).", "Together these used 2.7 vCPU-hours."]}}